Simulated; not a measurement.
{"defect": "interstitial O", "place": "0.5 Å into the amorphous SiO₂ from interface 1, GaN(1-100) under SiO₂", "stack": "SiO₂ on GaN(1-100)", "series": ["interstitial O in a stack of SiO₂ on GaN(1-100), by its depth at interface 1, GaN(1-100) under SiO₂"], "model": "The clean cell has 269 atoms and is 12.7 × 10.4 Å in the plane. It repeats 13 Å of GaN and 12 Å of amorphous SiO₂, with no vacuum. In the plane the GaN has r²SCAN's lattice constant (a = 3.184 Å). The film is one small, fully bonded network of about 2.2 g/cm³, which stands in for the glass. Each face has seven Ga–O and seven N–Si bonds to the film. The cell is one of 48 networks that were annealed by switching bonds under a model of springs, with four H atoms on chosen sorts of site. The learned potential PET-MAD relaxed the lowest, and r²SCAN chose among eight for a low energy, a clean gap, a small field in the channel and a usual density. The cell was aged until 47 anneals and pushes with PET-MAD proposed nothing that r²SCAN put 0.01 eV lower. r²SCAN then relaxed its atoms and its period. A real interface has many local structures, and this is only one.", "method": "Plane-wave PAW DFT in our DFT code, with waves that fade out about a cutoff of 510 eV and end at 561, the one k-point (¼, ¼, ¼) and 0.01 eV of Gaussian smearing. The meta-GGA r²SCAN and the screened hybrid HSE06 each relaxed all the atoms, at a fixed lattice. The learned potential PET-MAD, which knows no charge, relaxed 134 starts near this site and proposed 25 forms. Rough neutral single points, and then the relaxed states' orbitals, suggested which charges could be stable with the Fermi level between about -1.0 and 4.8 eV on HSE06's scale below. No charge past ±4 was tried, nor past ±2 in a cell that differs from the clean one only by an O atom or an added H. r²SCAN relaxed the likeliest forms, and some that were built by rule, with the charge +2, +1, 0, −1 or −2. In each charge that it held, it also relaxed any new form among the lowest two that another learned potential found from those forms and 32 or more distortions. That search had two rounds, whose starts and forms are counted together, repeats included. The second had more and other distortions, and handed up to twice as many forms to r²SCAN. HSE06 relaxed the lowest of them and further starts, with the charge +1, 0, −1 or −2. Each charge's lowest state was then solved again, in every functional, with a free spin and a search for lower electronic states. A charge counts only if it stays at the defect. Its periodic images are removed by this study's own solution of Komsa and Pasquarello's model, with a Gaussian charge and a fitted dipole between layers of calculated permittivity, lined up at the far atoms. As a check, HSE06 relaxed each state again in a cell of twice the area, without that search. A layer's band edges are calculated apart, in the same functional on a k-mesh, and lined up by the potential at its inner atoms. They are the bulk material's, and lack a thin layer's confinement, though a monolayer's are those of the lone sheet. A crystal's have r²SCAN's shift from spin–orbit coupling, which nothing else has, and a glass's lie in the tails of its bands. No energy has vibrations or temperature.", "known_errors": "Against 10 measured levels of dangling bonds at Si and SiC under SiO₂, HSE06 was 0.58 eV off on average (28% of the gap). That failed our check, as it did no better between like cases than predicting no change. On Si its +1/0 levels were on average 0.31 eV too low (28%), and its 0/−1 levels 0.13 eV too high (12%). On SiC those of a C adatom over a second-layer C, which may not be the measured centre, were 2.01 eV too high (62%). On the hollow site, which was tried afterwards, its +1/0 level was 0.43 eV too low (13%), and its 0/−1 level 0.92 eV too high (28%). Against 46 measured levels of main-group defects in bulk crystals, placed in the middle of such stacks' channels, HSE06 gave a value for 43, and was 0.13 eV off on average (7% of the gap). That missed our marks, but beat predicting no change between like cases. Against 24 measured levels of transition metals placed likewise, HSE06 was 0.18 eV off on average (13% of the gap). That passed our check. Against 9 measured levels in insulators, which are less surely assigned, HSE06 gave a value for 7, and was 0.54 eV off on average (8% of the insulator's calculated gap), mostly too low. That missed our marks, but beat predicting no change between like cases. Against 36 measured valence offsets at insulators, HSE06 was 0.73 eV off on average (36% of their size), mostly too low. That missed our marks, but beat predicting no change between like cases. HSE06's isotropic hyperfine couplings were a median of 22% from 9 measured ones. That missed our marks, but beat predicting no change between like cases. A 4×4 k-mesh moved r²SCAN's formation energies of seven defects by up to 0.03 eV (about 1%) in a stack on Si that is 12 Å wide, and a Si vacancy's by 0.18 eV (about 5%) in one of 11 Å. The search for forms had one round unless the method says two, and it can miss a lower one, above all in a glass. After one round, a harder search put some charge over 0.1 eV lower in r²SCAN in 18 of 70 random defects, by 0.55 eV on average (19% of those formation energies) and up to 1.3. After two, a third round did so in 8 of 50 others, by 0.47 eV on average (23% of those formation energies) and up to 1.0. A state with fewer than two unpaired electrons had our DFT code's light search for lower electronic states, and its standard one lowered none of 180 such states. In 139 defects, VASP's r²SCAN levels on the same structures differed by 0.02 eV on average (0.8% of the first layer's HSE06 gap).", "notes": ["In HSE06's charge 0, −1 and −2 the added atom has displaced one of the stack's own, which leaves O212 as the interstitial. ", "A cell of twice the area moves HSE06's energy of charge −2 by +0.31 eV, so the values aren't converged to better than that.", "The defect may have further levels in its own layer's wider gap, since a charge whose orbital lies in the bands of GaN can't be kept on it here.", "At a level outside the gap of GaN, one of the two charges would in time give its carrier to those bands. It stays at the defect here, since this thin cell's gap is wider or its own atoms hold it."], "conventions": "Edges, levels and orbitals count from each functional's own valence edge of GaN, where that layer comes nearest to the defect. A formation energy has the Fermi level there, and exchanges atoms with O₂ molecules. Atoms keep their numbers in the clean stack. The near atoms' places count from the defect's centre, with z across the layers. Each is at its periodic image nearest that, so a bond may cross the cell's edge. An IAO charge is an atom's charge in our DFT code's intrinsic atomic orbitals. A distortion includes any shift of whole layers against each other, which so small a cell can exaggerate.", "band_edges_eV": {"HSE06": {"GaN": {"valence": 0.0, "conduction": 3.21}, "amorphous SiO₂": {"valence": -0.97, "conduction": 6.5}}, "HISS": {"GaN": {"valence": 0.0, "conduction": 4.06}, "amorphous SiO₂": {"valence": -1.22, "conduction": 7.32}}, "TASK": {"GaN": {"valence": 0.0, "conduction": 3.11}, "amorphous SiO₂": {"valence": -0.81, "conduction": 7.69}}, "r²SCAN": {"GaN": {"valence": 0.0, "conduction": 2.36}, "amorphous SiO₂": {"valence": -0.69, "conduction": 5.68}}, "G₀W₀ from HSE06, in the bulk crystal, on HSE06's scale, with no like correction to the defect's levels": {"known_error": "G₀W₀'s edges aren't shown to be better than the hybrids'. It has no vertex terms or vibrations, its gap of Si is 1.41 eV, or 26% over the 1.12 measured at room temperature, and a start from r²SCAN made seven crystals' gaps 6 to 15% narrower.", "GaN": {"valence": -0.8, "conduction": 3.11}}}, "lowest held charges as the Fermi level rises through the gap of GaN": {"HSE06": ["0", "−2"], "HISS": ["0", "−2"], "TASK": ["0", "−2"], "r²SCAN": ["0", "−2"]}, "charge_transition_levels": [{"charges": "0/−1", "eV": {"HSE06": 3.36, "HISS": 3.81, "TASK": 2.64, "r²SCAN": 2.5}, "against GaN": {"over the conduction edge": ["HSE06", "r²SCAN"], "in the gap": ["HISS", "TASK"]}, "in_HSE06": {"both_charges_can_be_the_lowest": false, "mass_weighted_distortion_angstrom_root_u": 3.6, "note": "The two charges differ in their bonds, so the distortion and any relaxation energy include that rebonding, which may have a barrier.", "from the edges of GaN, eV": {"over_valence": 3.36, "under_conduction": -0.15}, "from the edges of amorphous SiO₂, eV": {"over_valence": 4.33, "under_conduction": 3.14}, "at the fixed atoms of charge −1": {"vertical_level_eV": 0.67, "relaxation_energy_eV": 2.68}, "eV in a cell of twice the area": 3.38}}, {"charges": "0/−2", "eV": {"HSE06": 2.92, "HISS": 3.29, "TASK": 2.3, "r²SCAN": 2.23}, "against GaN": {"in the gap": ["HSE06", "HISS", "TASK", "r²SCAN"]}, "in_HSE06": {"both_charges_can_be_the_lowest": true, "mass_weighted_distortion_angstrom_root_u": 10.2, "note": "The two charges differ in their bonds, so the distortion and any relaxation energy include that rebonding, which may have a barrier.", "from the edges of GaN, eV": {"over_valence": 2.92, "under_conduction": 0.29}, "from the edges of amorphous SiO₂, eV": {"over_valence": 3.89, "under_conduction": 3.59}, "eV in a cell of twice the area": 3.07}}, {"charges": "−1/−2", "eV": {"HSE06": 2.48, "HISS": 2.78, "TASK": 1.97, "r²SCAN": 1.96}, "against GaN": {"in the gap": ["HSE06", "HISS", "TASK", "r²SCAN"]}, "in_HSE06": {"both_charges_can_be_the_lowest": false, "mass_weighted_distortion_angstrom_root_u": 7.8, "note": "The two charges differ in their bonds, so the distortion and any relaxation energy include that rebonding, which may have a barrier.", "from the edges of GaN, eV": {"over_valence": 2.48, "under_conduction": 0.73}, "from the edges of amorphous SiO₂, eV": {"over_valence": 3.45, "under_conduction": 4.03}, "eV in a cell of twice the area": 2.76}}], "U = E(q+1) + E(q−1) − 2E(q), in eV, by q": {"−1": {"HSE06": -0.88, "HISS": -1.04, "TASK": -0.67, "r²SCAN": -0.55}}, "charge_states": [{"charge": "0", "formation_energy_eV": {"HSE06": -1.37, "HISS": -1.71, "r²SCAN": -1.42}, "in_HSE06": {"net_spin_moment_mu_B": 0, "atoms": [{"atom": "O270", "bonds_angstrom": {"Si183": 1.619, "Si185": 1.636}, "bond_angles_degrees": [135.6], "iao_charge": -0.9}, {"atom": "N155", "bonds_angstrom": {"O212": 1.439, "Ga153": 1.955, "Ga137": 1.975, "Ga131": 1.981}, "bond_angles_degrees": [100.3, 108.4, 111.1, 111.5, 112.0, 112.9], "iao_charge": -0.46, "iao_charge_in_the_clean_stack": -0.88}, {"atom": "Si169", "bonds_angstrom": {"O258": 1.596, "O221": 1.604, "O222": 1.614, "O212": 1.648}, "bond_angles_degrees": [105.0, 105.1, 108.8, 110.2, 113.2, 114.5], "iao_charge": 1.81, "iao_charge_in_the_clean_stack": 1.72}, {"atom": "Si183", "bonds_angstrom": {"O200": 1.596, "O270": 1.619, "O208": 1.64, "N148": 1.818}, "bond_angles_degrees": [99.0, 102.9, 106.9, 115.0, 115.2, 118.1], "iao_charge": 1.73, "iao_charge_in_the_clean_stack": 1.72}, {"atom": "O212", "bonds_angstrom": {"N155": 1.439, "Si169": 1.648}, "bond_angles_degrees": [131.1], "iao_charge": -0.56, "iao_charge_in_the_clean_stack": -0.91}, {"atom": "Si185", "bonds_angstrom": {"O228": 1.606, "O201": 1.618, "O254": 1.624, "O270": 1.636}, "bond_angles_degrees": [104.3, 106.7, 107.1, 107.4, 112.4, 119.2], "iao_charge": 1.85, "iao_charge_in_the_clean_stack": 1.85}], "new_bonds_angstrom": {"N155–O212": 1.44, "Si169–O212": 1.65, "Si183–O270": 1.62, "Si185–O270": 1.64}, "broken_bonds_angstrom": {"N155–Si169": 2.81, "Si183–O212": 3.46, "Si185–O212": 4.41}, "largest_move_of_a_host_atom_angstrom": {"within 5 Å": 3.28, "beyond": 0.32}, "included_correction_for_periodic_images_eV": 0.0, "near_atoms_angstrom": {"O270": [0.0, 0.0, 0.0], "Si183": [-0.74, 0.66, -1.28], "Si185": [-0.08, 0.19, 1.62], "O208": [-2.3, 0.31, -0.88], "O201": [0.27, 1.75, 1.86], "O254": [1.03, -0.8, 2.26], "O200": [-0.43, 2.2, -1.52], "O228": [-1.47, -0.11, 2.37], "N148": [-0.44, -0.08, -2.91], "O258": [2.89, -1.01, 0.44], "O212": [2.66, 0.39, -1.82], "Si168": [2.62, -0.95, 2.03], "O266": [-0.44, -3.05, -1.56], "Si169": [3.57, 0.11, -0.47], "Ga147": [-0.43, -2.03, -3.07], "O211": [-3.37, -1.52, 1.47], "O222": [3.68, 1.55, 0.26], "Ga131": [1.13, 0.61, -3.96], "N155": [2.79, -0.11, -3.16], "Ga153": [2.74, -2.06, -3.27], "O221": [5.09, -0.32, -0.77], "Ga137": [4.39, 0.64, -4.06]}}, "change of HSE06's formation energy in a cell of twice the area, eV": 0.0, "higher_forms_without_the_electronic_search": {"r²SCAN": [{"eV_higher": 1.53, "net_spin_moment_mu_B": 0, "new_bonds_angstrom": {"N148–O212": 1.49, "Si183–O270": 1.59, "Si185–O270": 1.62}, "broken_bonds_angstrom": {"N148–Si183": 2.68, "Si185–O212": 3.83}}, {"eV_higher": 1.7, "net_spin_moment_mu_B": 0, "new_bonds_angstrom": {"Ga147–O212": 2.09, "N148–O212": 1.49, "Si183–O270": 1.58, "Si185–O270": 1.6}, "broken_bonds_angstrom": {"N148–Si183": 2.71, "Si185–O212": 4.02}}, {"eV_higher": 3.32, "net_spin_moment_mu_B": 0, "new_bonds_angstrom": {"Si183–O270": 1.65, "O212–O270": 1.47}, "broken_bonds_angstrom": {"Si183–O212": 2.47}}, {"eV_higher": 3.38, "net_spin_moment_mu_B": 0, "new_bonds_angstrom": {"Si167–O270": 1.66, "O243–O270": 1.47}, "broken_bonds_angstrom": {"Si167–O243": 2.43}}, {"eV_higher": 3.45, "net_spin_moment_mu_B": 0, "new_bonds_angstrom": {"Ga147–O270": 1.85, "O266–O270": 1.47}, "broken_bonds_angstrom": {"Ga147–O266": 2.59}}, {"eV_higher": 3.5, "net_spin_moment_mu_B": 0, "new_bonds_angstrom": {"Ga147–O270": 1.86, "Si171–O270": 1.93, "O266–O270": 1.5}, "broken_bonds_angstrom": {"Ga147–O266": 2.7}}, {"eV_higher": 3.58, "net_spin_moment_mu_B": 0, "new_bonds_angstrom": {"Si183–O270": 1.64, "O212–O270": 1.48}, "broken_bonds_angstrom": {"Si183–O212": 2.26}}]}}, {"charge": "−1", "formation_energy_eV": {"HSE06": 1.99, "HISS": 2.1, "r²SCAN": 1.08}, "in_HSE06": {"net_spin_moment_mu_B": 1, "atoms": [{"atom": "O270", "bonds_angstrom": {"Si183": 1.62, "Si185": 1.624}, "bond_angles_degrees": [138.0], "iao_charge": -0.9}, {"atom": "N155", "bonds_angstrom": {"Ga153": 1.858, "Ga137": 1.868, "Ga131": 1.871}, "bond_angles_degrees": [115.4, 119.2, 121.2], "iao_charge": -0.69, "iao_charge_in_the_clean_stack": -0.88}, {"atom": "O212", "bonds_angstrom": {"Si169": 1.585}, "iao_charge": -0.81, "iao_charge_in_the_clean_stack": -0.91}, {"atom": "Si169", "bonds_angstrom": {"O212": 1.585, "O258": 1.621, "O221": 1.634, "O222": 1.637}, "bond_angles_degrees": [100.6, 102.8, 108.9, 111.2, 112.3, 120.3], "iao_charge": 1.77, "iao_charge_in_the_clean_stack": 1.72}, {"atom": "Si183", "bonds_angstrom": {"O200": 1.597, "O270": 1.62, "O208": 1.65, "N148": 1.82}, "bond_angles_degrees": [98.2, 103.3, 106.6, 113.7, 115.5, 119.5], "iao_charge": 1.73, "iao_charge_in_the_clean_stack": 1.72}, {"atom": "Si185", "bonds_angstrom": {"O228": 1.613, "O201": 1.621, "O270": 1.624, "O254": 1.624}, "bond_angles_degrees": [105.5, 107.1, 107.5, 108.1, 111.1, 117.5], "iao_charge": 1.85, "iao_charge_in_the_clean_stack": 1.85}], "new_bonds_angstrom": {"Si169–O212": 1.58, "Si183–O270": 1.62, "Si185–O270": 1.62}, "broken_bonds_angstrom": {"N155–Si169": 3.14, "Si183–O212": 3.18, "Si185–O212": 4.15}, "largest_move_of_a_host_atom_angstrom": {"within 5 Å": 3.0, "beyond": 0.4}, "hirshfeld_spins": {"N155": 0.53, "O212": 0.32}, "hyperfine_couplings_MHz": [{"atom": "O212", "isotope": "O-17", "isotropic": -124.3, "principal_values": [-237.1, -68.4, -67.4]}, {"atom": "N155", "isotope": "N-14", "isotropic": 58.9, "principal_values": [28.0, 28.2, 120.5]}, {"atom": "Ga153", "isotope": "Ga-69", "isotropic": -91.1, "principal_values": [-97.0, -95.0, -81.1]}, {"atom": "Ga137", "isotope": "Ga-69", "isotropic": -90.5, "principal_values": [-93.4, -92.1, -86.1]}], "included_correction_for_periodic_images_eV": 0.09, "near_atoms_angstrom": {"O270": [-0.07, 0.0, 0.04], "Si183": [-0.78, 0.64, -1.27], "Si185": [-0.1, 0.22, 1.65], "O208": [-2.34, 0.29, -0.89], "O201": [0.28, 1.78, 1.88], "O254": [1.02, -0.76, 2.31], "O200": [-0.51, 2.2, -1.51], "O228": [-1.49, -0.05, 2.42], "N148": [-0.46, -0.1, -2.9], "O212": [2.38, 0.63, -1.65], "O258": [2.87, -0.9, 0.47], "Si168": [2.62, -0.89, 2.04], "Si169": [3.42, 0.26, -0.51], "O266": [-0.46, -3.07, -1.56], "Ga147": [-0.43, -2.05, -3.07], "O211": [-3.36, -1.51, 1.48], "Ga131": [1.16, 0.59, -3.89], "O222": [3.79, 1.62, 0.33], "N155": [2.81, -0.23, -3.55], "Ga153": [2.74, -2.07, -3.29], "O221": [4.92, -0.26, -0.9], "Ga137": [4.38, 0.61, -4.11]}}, "change of HSE06's formation energy in a cell of twice the area, eV": 0.02}, {"charge": "−2", "formation_energy_eV": {"HSE06": 4.47, "HISS": 4.88, "r²SCAN": 3.04}, "in_HSE06": {"net_spin_moment_mu_B": 0, "atoms": [{"atom": "O270", "bonds_angstrom": {"Si185": 1.609, "Si183": 1.621}, "bond_angles_degrees": [139.5], "iao_charge": -0.9}, {"atom": "N119", "bonds_angstrom": {"Ga99": 1.831, "Ga105": 1.859, "Ga117": 1.861}, "bond_angles_degrees": [111.2, 113.4, 117.2], "iao_charge": -0.92, "iao_charge_in_the_clean_stack": -0.85}, {"atom": "Ga131", "bonds_angstrom": {"N155": 1.824, "O212": 1.887, "N132": 1.988, "N148": 2.044}, "bond_angles_degrees": [92.6, 100.6, 108.6, 110.7, 115.4, 124.5], "iao_charge": 0.94, "iao_charge_in_the_clean_stack": 0.88}, {"atom": "N155", "bonds_angstrom": {"Ga153": 1.806, "Ga137": 1.819, "Ga131": 1.824}, "bond_angles_degrees": [115.8, 119.8, 121.6], "iao_charge": -0.94, "iao_charge_in_the_clean_stack": -0.88}, {"atom": "Si169", "bonds_angstrom": {"O212": 1.578, "O258": 1.627, "O221": 1.635, "O222": 1.641}, "bond_angles_degrees": [98.8, 102.1, 108.8, 109.8, 110.6, 125.8], "iao_charge": 1.79, "iao_charge_in_the_clean_stack": 1.72}, {"atom": "Si183", "bonds_angstrom": {"O200": 1.603, "O270": 1.621, "O208": 1.645, "N148": 1.803}, "bond_angles_degrees": [98.2, 101.8, 110.0, 113.7, 116.6, 117.1], "iao_charge": 1.72, "iao_charge_in_the_clean_stack": 1.72}, {"atom": "O212", "bonds_angstrom": {"Si169": 1.578, "Ga131": 1.887}, "bond_angles_degrees": [141.9], "iao_charge": -0.89, "iao_charge_in_the_clean_stack": -0.91}, {"atom": "Si185", "bonds_angstrom": {"O270": 1.609, "O228": 1.614, "O201": 1.622, "O254": 1.626}, "bond_angles_degrees": [106.6, 107.3, 107.9, 108.8, 110.6, 115.6], "iao_charge": 1.84, "iao_charge_in_the_clean_stack": 1.85}], "new_bonds_angstrom": {"Ga131–O212": 1.89, "Si169–O212": 1.58, "Si183–O270": 1.62, "Si185–O270": 1.61}, "broken_bonds_angstrom": {"N119–Ga131": 3.05, "N155–Si169": 3.32, "Si183–O212": 2.97, "Si185–O212": 3.86}, "largest_move_of_a_host_atom_angstrom": {"within 5 Å": 2.63, "beyond": 0.42}, "included_correction_for_periodic_images_eV": 0.16, "near_atoms_angstrom": {"O270": [-0.22, 0.0, 0.14], "Si183": [-0.92, 0.64, -1.18], "Si185": [-0.15, 0.25, 1.73], "O212": [2.04, 0.81, -1.4], "O208": [-2.48, 0.3, -0.8], "O254": [0.99, -0.72, 2.36], "O201": [0.25, 1.81, 1.93], "O200": [-0.64, 2.19, -1.46], "N148": [-0.5, -0.1, -2.77], "O228": [-1.52, 0.0, 2.54], "O258": [2.82, -0.85, 0.48], "Si169": [3.27, 0.36, -0.51], "Si168": [2.58, -0.85, 2.05], "O266": [-0.46, -3.06, -1.54], "Ga131": [1.35, 0.69, -3.15], "Ga147": [-0.41, -2.04, -3.06], "O211": [-3.33, -1.5, 1.49], "O222": [3.8, 1.65, 0.35], "N155": [2.78, -0.27, -3.74], "N132": [1.18, 2.52, -3.89], "Ga153": [2.75, -2.04, -3.37], "O221": [4.7, -0.18, -1.08], "Ga137": [4.32, 0.59, -4.18], "N119": [1.12, -0.07, -6.09], "Ga117": [1.14, -1.93, -5.93], "Ga99": [-0.43, 0.58, -6.82], "Ga105": [2.72, 0.55, -6.79]}}, "change of HSE06's formation energy in a cell of twice the area, eV": 0.31, "higher_forms_without_the_electronic_search": {"r²SCAN": [{"eV_higher": 0.81, "net_spin_moment_mu_B": 0, "new_bonds_angstrom": {"Si169–O212": 1.61, "Si183–O270": 1.62, "Si185–O270": 1.61}, "broken_bonds_angstrom": {"N155–Si169": 3.13, "Si183–O208": 3.05, "Si185–O212": 3.56}}]}}], "to_add_to_HSE06's_formation_energies_eV": {"with O from amorphous SiO₂ that is in equilibrium with the element Si": 4.29}, "charges_tried_and_not_held": {"HSE06": {"+1": "the charge or a change of bonds went elsewhere in the stack"}, "r²SCAN": {"+2": "a hole lay in the stack's own filled states, wholly or in part"}}, "agreement_of_the_functionals": {"formation_energies_of_one_sign": "3 of 3"}, "run_times": ["r²SCAN relaxation in our DFT code (269 atoms): 61 s on 16 vCPUs (AMD EPYC).", "search of the defect's forms with the learned potential PET-MAD, 2 runs (270 atoms): 659 to 750 s each on 16 vCPUs (Intel Xeon).", "r²SCAN single point with a search for lower states in our DFT code (269 atoms): 144 s on 16 vCPUs (AMD EPYC).", "r²SCAN rough single points on the proposed forms in our DFT code, 7 runs (270 atoms): 52 to 200 s each on 16 vCPUs (AMD EPYC, AMD EPYC 9755).", "r²SCAN relaxation in our DFT code, 29 runs (269 to 270 atoms): 11 to 42 s each on one H100.", "relaxations with a learned potential, and not DFT, 4 runs (270 atoms): 8 to 14 s each on one shared H100.", "r²SCAN single point with a search for lower states in our DFT code, 3 runs (270 atoms): 13 to 15 s each on one H100.", "HSE06 relaxation in our DFT code (269 atoms): 459 s on 16 vCPUs (AMD EPYC).", "HSE06 single point with a search for lower states in our DFT code (269 atoms): 43 s on one H200.", "HSE06 relaxation in our DFT code, 8 runs (270 to 539 atoms): 18 to 103 s each on one H100.", "HSE06 single point with a search for lower states in our DFT code, 4 runs (270 atoms): 42 to 82 s each on one H100.", "HISS single point with a search for lower states in our DFT code, 3 runs (270 atoms): 57 to 60 s each on one H100.", "HISS single point with a search for lower states in our DFT code (269 atoms): 66 s on one H200.", "TASK single point with a search for lower states in our DFT code, 3 runs (270 atoms): 13 to 17 s each on one H100.", "TASK single point with a search for lower states in our DFT code (269 atoms): 142 s on 16 vCPUs (AMD EPYC).", "HSE06 relaxation in our DFT code (538 atoms): 42 s on one H200."]}